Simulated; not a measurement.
{"formula": "CsI", "space_group": "Fm-3m", "property": "band gap under pressure", "method": {"name": "r²SCAN+rVV10, from cells of slightly less and more volume with the shape and atoms relaxed, at 0 K", "program": "dft", "known_error": "In our tests of r²SCAN on nine mostly stiff crystals without moments, the gap's dE/d ln V was on average 1.0 eV from the measured one and its dE/dP 7 meV per GPa, though a soft crystal's error per GPa can be many times that."}, "notes": ["The slopes leave out spin–orbit coupling, which can change them.", "The remaining notes are on the crystal's structure and ground state.", "A real form can lie above another if it is made at high pressure or temperature. DFT can also misrank two forms, as r²SCAN puts rutile above anatase, and hcp Co above bcc.", "The gap of a halide in r²SCAN+rVV10 is typically 25 to 35% too narrow, by our tests.", "With spin–orbit coupling a gap in r²SCAN+rVV10 is usually too narrow, so it needn't be nearer the real one than the gap without."], "structure": {"cell": {"a": 7.674}, "sites": [["Cs", "4a", 0, 0, 0], ["I", "4b", 0.5, 0.5, 0.5]], "relaxed_in": "r²SCAN+rVV10", "starting_structure": "a calculated one from the Materials Project"}, "values": {"gap_slope_with_pressure_meV_per_GPa": 206, "gap_slope_with_log_volume_eV": -2.3, "least_direct_gap_slope_with_log_volume_eV": -2.3, "hydrostatic_bulk_modulus_GPa": 11.2}, "measured": ["Measured on CsI (Pm-3m): bulk modulus 12.4 GPa (single crystal, 295 K, from single-crystal elastic constants).", "Measured on CsI (Pm-3m): bulk modulus 12.5 GPa (isothermal, piston-cylinder compression).", "Measured on CsI (CsCl structure, Pm-3m): bulk modulus 12.47 GPa (Murnaghan fit to 45 kbar, piston displacement compression).", "Measured on CsI (CsCl structure, Pm-3m): pressure slope of the gap 180 meV/GPa (from exciton energy shift)."], "ground_state": {"method": "r²SCAN+rVV10", "program": "dft", "energy_above_hull_meV_per_atom": 41, "band_gap_eV": 4.45, "band_gap_with_spin_orbit_eV": 4.14, "magnetic_order": "none"}, "notes_on_the_results": {"notes": ["With 2% less and more volume (steps of 0.02 in ln V), and the shape and atoms relaxed, the pressure changes by +0.24 and −0.21 GPa, which is a bulk modulus of 11.2 GPa.", "The r²SCAN+rVV10 gap changes by +47 meV when squeezed and by −45 meV when stretched, so dE/d ln V is −2.30 eV and dE/dP is 205.5 meV per GPa.", "The gap stays direct, so the least direct gap has nearly the same slope.", "The remaining notes are on the crystal's structure and ground state.", "The crystal lies 41 meV per atom above another structure of this formula, a measured one (COD 9008790) in space group Pm-3m."]}, "run_times": {"this_property": ["r²SCAN+rVV10 relaxation in a fixed cell, 3 runs (2 atoms, 7×7×7 k-mesh, 1 step): 5 to 7 s each on 4 vCPUs (AMD EPYC), summing to 18 s.", "r²SCAN+rVV10 single point with band energies, 3 runs (2 atoms, 5×5×5 k-mesh, bands at 20 k-points): 6 to 7 s each on 4 vCPUs (AMD EPYC), summing to 19 s.", "Together these used 2.5 vCPU-minutes."]}}